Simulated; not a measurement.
{"formula": "Ba2PtAu6Bi", "space_group": "C2/m", "property": "Bader charges", "method": {"name": "r²SCAN, with Bader's analysis of the density", "program": "our DFT code", "known_error": "In our tests on over 100 crystals, our DFT code's and VASP's mean charges of an element differed by 0.01 e in the median, and by about 0.3 e at most, in perchlorates, where our DFT code's match a calculation with all the electrons."}, "notes": ["A Bader charge is not an oxidation state: in a salt it's usually smaller, and in an alloy it also counts how the atoms share the space.", "Our own script averages the atoms' charges, and gives any maximum of the density on a bond between two like atoms of a non-metal or metalloid to those atoms.", "Electrons between the atoms, as in an electride, count as an atom's unless the density has a maximum there.", "The values leave out spin–orbit coupling."], "values": {"mean_charges_e": {"Ba": 1.44, "Pt": -0.43, "Au": -0.42, "Bi": 0.05}, "mean_basin_volumes_Å3": {"Ba": 27.7, "Pt": 24.3, "Au": 25.4, "Bi": 31.2}}, "structure": {"cell": {"a": 13.58, "b": 5.562, "c": 9.724, "beta": 134.18}, "sites": [["Ba", "4i", 0.2651, 0, 0.7307], ["Pt", "2a", 0, 0, 0], ["Au", "4i", 0.2441, 0, 0.0882], ["Au", "8j", 0.0077, 0.2484, 0.7683], ["Bi", "2d", 0, 0.5, 0.5]], "relaxed_in": "r²SCAN", "starting_structure": "a calculated one from the Alexandria database"}, "ground_state": {"method": "r²SCAN", "program": "our DFT code", "energy_above_hull_meV_per_atom": 107, "magnetic_order": "none"}, "run_times": {"this_property": ["Our DFT code, r²SCAN single point with Bader charges (10 atoms, 375 k-points): 23 s on 16 vCPUs (Intel Xeon)."]}}